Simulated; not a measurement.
{"formula": "La2NiO3F2", "space_group": "Cccm", "property": "lattice thermal conductivity", "of": {"temperature_K": 300}, "method": {"name": "harmonic phonons by finite displacements in r²SCAN+U", "program": "Our DFT code for the forces and phonopy 4.13 for the interpolation, with our own scripts for the force constants and sums", "known_error": "In our tests of r²SCAN, 11 of 136 crystals with a measured structure had an imaginary mode, and in 7 crystals whose lowest mode was at 20i to 73i cm⁻¹, VASP's lay within 9 cm⁻¹ of it."}, "notes": ["The remaining notes are on the crystal's structure and ground state.", "In our tests on oxides of divalent Mn or Ni, the gap in r²SCAN with a U was mostly too narrow, by up to 1.8 eV.", "r²SCAN+U can choose the wrong magnetic order, or give one to a crystal that really has none."], "caution": "Some of these results are doubtful; see the notes after them.", "values": {"conductivity_W_per_m_K": null}, "structure": {"cell": {"a": 5.802, "b": 12.98, "c": 5.65}, "sites": [["La", "8l", 0.2153, 0.8912, 0], ["Ni", "4e", 0.25, 0.25, 0], ["O", "4a", 0, 0, 0.25], ["O", "8h", 0, 0.2265, 0.25], ["F", "8l", 0.1381, 0.4094, 0]], "relaxed_in": "r²SCAN+U (U = 2.4 eV on Ni)", "starting_structure": "a calculated one from the Open Quantum Materials Database"}, "ground_state": {"method": "r²SCAN+U", "program": "our DFT code", "energy_above_hull_meV_per_atom": 108, "magnetic_order": "antiferromagnetic"}, "notes_on_the_results": {"notes": ["No conductivity was calculated, since the Boltzmann equation needs every phonon to be real.", "There are imaginary modes at 1 of the 6 wavevectors that were calculated. The lowest calculated mode is 45i cm⁻¹ at Γ. It has 47% of its kinetic energy on La, 39% on F and 14% on O, and moves the atoms mostly along c. F moves furthest. So the crystal would distort at 0 K, unless zero-point motion prevents it. Heat can make such a structure stable, which harmonic phonons can't show."]}, "run_times": {"this_property": ["Our DFT code, r²SCAN+U single point, 70 runs (spin-polarised): from 21 s (16 atoms, 128 k-points) to 2.0 min (32 atoms, 64 k-points) on 16 vCPUs, summing to 74 min.", "Our DFT code, PBEsol+U single point (16 atoms, 48 k-points, spin-polarised): 21 s on 4 vCPUs (AMD EPYC).", "Our DFT code, PBEsol+U single point (16 atoms, 200 k-points, spin-polarised): 13 s on 16 vCPUs (AMD EPYC).", "Our DFT code, PBEsol+U relaxation (16 atoms, 48 k-points, spin-polarised, 6 steps): 17 s on 16 vCPUs (AMD EPYC).", "Our DFT code, PBEsol+U single point with band energies, 2 runs (16 atoms, 200 k-points, spin-polarised): 14 s (bands at 20 k-points) and 24 s (bands at 90 k-points) on 16 vCPUs (AMD EPYC).", "Our DFT code, PBEsol+U DFPT permittivity and Born charges with their ground state (16 atoms, 48 k-points, spin-polarised): 3.0 min on 16 vCPUs (AMD EPYC).", "phonopy, phonon spectrum and thermal properties from given force constants (16 atoms): 5 s on 4 vCPUs (AMD EPYC).", "phonopy, phonon density of states from given force constants (16 atoms): 3 s on 4 vCPUs (AMD EPYC).", "Together these used 21 vCPU-hours."]}}